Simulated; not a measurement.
{"film": "amorphous InGaZnO₄ of low density (4.75 g/cm³)", "defect": "one added H", "method": "Plane-wave PAW DFT in VASP 6.6.1, with the potentials In_d, Ga_d_GW, Zn, O and H, at 450 eV, in a periodic amorphous cell of about 72 metal atoms, made self-consistent at the one k-point (¼, ¼, ¼). Each run begins with a rough one in PBEsol, which in a charged cell gives a BRMIX warning, as it starts from neutral atoms. Every run is a single point at a structure that r²SCAN relaxed in our DFT code, in a cell that a learned potential had quenched. A defect's structure is a minimum from a search about one site. It needn't be the lowest there, nor its charge the stable one. The cell has one defect for about 100 O, and a uniform background cancels any charge. Its O are matched to the perfect film's by the least movement, which also names any vacant site, and a distance from the defect is from the nearest of that site and its H. r²SCAN and LAK are meta-GGAs, and HSE06 is a screened hybrid. A quadrupole coupling, as NMR sees it, is C_Q = eQV_zz/h, where V_zz is the largest principal value in size of the electric field gradient at the nucleus, with the atoms at rest and no spin. η is that tensor's asymmetry, from 0 to 1, and near 1 the sign of C_Q means little. Q is 2.85783 for ²H, −25.58 for ¹⁷O, 772 for ¹¹⁵In, 107 for ⁷¹Ga and 122 for ⁶⁷Zn, in mb (Pyykkö, Mol. Phys. 116, 1328, 2018), the last good to 8%. The cores are frozen, so their polarisation is left out. The atoms described are any H, any hydroxyl's O, the nearest metal to any H on metal and, where electrons are trapped, the nearby metal or pair of metals whose spheres gain most s electrons in r²SCAN. Beside an H, those must also match the metals that hold the electrons in our DFT code. If that leaves no O or no metal, the most changed one is added, which is that within 4 Å whose 1s level the defect moves most, up or down. In, Ga and Zn count as bonded to O within 2.65, 2.35 and 2.5 Å, and to H within 2.45, 2.2 and 2.25, and H to O within 1.3.", "film's_making": "The film is modelled by 8 cubic, periodic and stoichiometric cells of 168 atoms, with no surface and no hydrogen of their own. A learned potential cooled each from a melt, at 10 K/ps from 1,900 to 700 K, in a swollen box that it then released, which left it less dense, with wider voids. r²SCAN relaxed the cells to zero pressure, though a cube keeps a shear stress of about 1 GPa, and aged them: it put a vacancy (neutral, and +2) or a proton at each O, or a hydride beside each metal atom, relaxed, undid that and relaxed again, and kept any form that was over 0.04 eV lower with no O–O or metal–metal bond. A wider search can still find lower ones. A sputtered or ALD film isn't made so, and its structure may differ.", "known_errors": "Against PySCF's r²SCAN with all electrons in 11 small molecules, the gradients at In, Ga and Zn were on average 10 to 12% too small with the usual potentials, and 2 to 4% with semicore ones, which free the next s and p shells. With either they were about 4% too small at O, and 3% too large at H. In four cells of amorphous InGaZnO₄, semicore potentials raised In's by 10%, Ga's by 9% and Zn's by 4%. No value here is corrected for that. In five defects' cells with the usual potentials, a cutoff of 600 eV or four k-points moved an element's in r²SCAN by under 1% on average. No larger cell was tried, and no second code has repeated a film.", "lab_check": "Against seven measured couplings of Zn, Ga and O in crystalline oxides and hydroxides, r²SCAN's median miss was 20%, which misses our bar of 15%, LAK's 20% and HSE06's 18%. r²SCAN's were 20 to 26% too small at three Ga, 43% at the one Zn, and up to 17% too large at three O. With semicore potentials, which we tried afterwards, its median miss was 18%. We found none at In or H, or in a film.", "series": "Quadrupole couplings: added H atoms in amorphous InGaZnO₄ of low density (4.75 g/cm³)", "cell": {"name": "cell 8, site 99", "atoms_with_no_defect": "In24 Ga24 Zn24 O96", "side_Å": 13.98, "film's_density_g/cm³": 4.75}, "charge": "+1", "hydrogen_is": "a hydroxyl", "atoms_within_4_Å_of_the_defect_or_described_below,_by_their_numbers_in_this_cell,_xyz_in_Å": "H 168: 0.00 0.00 0.00; O 99: -0.12 0.64 -0.74; O 128: -0.02 -0.62 1.69; O 126: -0.79 -2.13 -0.41; Zn 61: -1.81 -1.23 0.95; Ga 42: -1.82 1.62 -0.66; Ga 38: 0.23 1.05 2.41; O 161: -2.53 0.81 0.81; In 16: 0.97 2.54 -0.71; O 84: 0.48 2.51 1.35; In 6: 1.31 -0.01 -2.66; O 145: 2.12 -1.57 -1.54; In 14: 1.15 -3.09 -0.43; Ga 47: -1.39 -2.24 -2.12; O 133: 0.42 1.91 -2.86; Ga 29: 0.45 -2.08 2.74; O 132: -0.65 -0.92 -3.28; O 166: 2.85 1.17 -1.65; O 78: -1.04 3.33 -0.81; O 167: -2.78 1.18 -2.18; O 121: 1.35 -3.18 1.64; O 130: -1.32 0.99 3.47; Zn 50: -1.24 0.93 -3.57; In 5: 3.82 -0.55 -0.79; O 117: 3.73 -0.63 1.22", "about_this_form": ["The film doesn't go back once this defect is undone, so its changes include a lasting rearrangement."], "nuclei": [{"nucleus": "²H of atom 168", "is": "a hydroxyl's H", "neighbours_(and_how_many_O_each_metal_has)": "nearest O at 0.982 and 1.80 Å; its O has Ga at 1.96 Å (4 O), In at 2.20 Å (6 O), In at 2.49 Å (6 O)", "C_Q_MHz": {"r²SCAN": 0.236, "LAK": 0.234, "HSE06": 0.237}, "η": {"r²SCAN": 0.06, "LAK": 0.07, "HSE06": 0.07}}, {"nucleus": "¹⁷O of atom 99", "is": "a hydroxyl's O", "neighbours_(and_how_many_O_each_metal_has)": "Ga at 1.96 Å (4 O), In at 2.20 Å (6 O), In at 2.49 Å (6 O); H at 0.982 Å", "from_the_defect_Å": 0.98, "in_the_perfect_film": "Ga at 1.86 Å (4 O), In at 2.09 Å (5 O), In at 2.21 Å (6 O)", "moved_from_there_Å": 0.69, "in_the_perfect_film_in_r²SCAN": {"C_Q_MHz": 5.02, "η": 0.42}, "C_Q_MHz": {"r²SCAN": -5.2, "LAK": -5.4, "HSE06": -5.24}, "η": {"r²SCAN": 0.71, "LAK": 0.66, "HSE06": 0.72}}, {"nucleus": "⁷¹Ga of atom 42", "is": "the most changed metal within 4 Å", "neighbours": "O at 1.82, 1.85, 1.88 and 1.96 Å; nearest metal In at 2.94 Å", "from_the_defect_Å": 2.52, "in_the_perfect_film": "O at 1.84, 1.86, 1.87 and 1.88 Å; nearest metal In at 2.90 Å", "moved_from_there_Å": 0.12, "in_the_perfect_film_in_r²SCAN": {"C_Q_MHz": -9.0, "η": 0.88}, "C_Q_MHz": {"r²SCAN": 21.6, "LAK": 21.9, "HSE06": 22.5}, "η": {"r²SCAN": 0.57, "LAK": 0.57, "HSE06": 0.58}}], "other_atoms_within_4_Å": {"columns": "the atom (and its neighbours), its distance from the defect in Å, C_Q in MHz in the perfect film in r²SCAN, the same here in r²SCAN, LAK and HSE06, and η here in r²SCAN", "rows": ["O 128 (Ga2Zn) 1.81 4.97 4.60 4.30 4.76 0.88", "O 126 (InGaZn) 2.31 5.70 5.74 5.31 5.92 0.28", "Zn 61 (4 O) 2.39 22.4 28.3 28.7 28.6 0.86", "Ga 38 (4 O) 2.64 -19.7 -16.7 -16.7 -17.4 0.77", "O 161 (Ga2Zn) 2.78 4.89 5.26 4.96 5.38 0.54", "In 16 (6 O, was 5 O) 2.81 278 238 235 252 0.89", "O 84 (InGaZn) 2.89 5.86 5.69 5.34 5.87 0.32", "In 6 (6 O) 2.97 -136 242 238 254 0.96", "O 145 (In3) 3.05 5.52 5.59 5.06 5.89 0.42", "In 14 (5 O) 3.33 -159 -163 -161 -173 0.59", "Ga 47 (4 O) 3.39 12.9 13.7 13.7 14.5 0.74", "O 133 (In2Zn2) 3.46 -1.81 2.18 2.06 2.27 0.73", "Ga 29 (4 O) 3.47 13.5 14.4 14.4 14.8 0.42", "O 132 (InGaZn2) 3.47 -2.38 -2.39 -2.23 -2.48 0.18", "O 166 (In3Ga, was In2Ga) 3.49 4.77 -3.16 -2.87 -3.32 0.86", "O 78 (InGa2) 3.58 -4.92 -5.86 -5.63 -5.96 0.89", "O 167 (In2GaZn) 3.72 -2.64 -3.07 -2.89 -3.22 0.66", "O 121 (In2Ga) 3.82 4.68 4.73 4.28 4.99 0.43", "O 130 (Ga2Zn) 3.84 4.94 4.68 4.43 4.82 0.70", "Zn 50 (4 O) 3.89 34.3 -26.4 -26.6 -27.6 0.43", "In 5 (5 O) 3.94 -179 -147 -143 -157 0.17", "O 117 (In2Ga) 3.98 -5.33 -5.12 -4.73 -5.36 0.87"]}, "run_times": ["r²SCAN ground state, with core levels and field gradients, in VASP, 2 runs (168 to 169 atoms): 868 to 987 s each on 16 vCPUs (AMD EPYC).", "LAK ground state, with core levels and field gradients, in VASP (169 atoms): 1,263 s on 16 vCPUs (AMD EPYC).", "HSE06 ground state, with core levels and field gradients, in VASP (169 atoms): 3,357 s on 16 vCPUs (Intel Xeon)."]}